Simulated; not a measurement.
{"formula": "C20H14S2", "space_group": "P-1", "property": "effective masses", "method": {"name": "r²SCAN+rVV10 without spin–orbit coupling or phonons, as the bare bands' conductivity masses, averaged over each edge's carriers at 300 K", "program": "The DFT code and BoltzTraP2 26.3.1"}, "notes": ["A carrier's mass is the harmonic mean over directions.", "The distance to the next band is the least at one k-point, among the states within 0.1 eV of the edge.", "A density-of-states mass gives the effective density of states at 300 K, and can lie under the conductivity mass where a band isn't parabolic.", "Values are capped at 50 mₑ. A heavier mass is only rough, and the interpolation's noise can make it far too light.", "Coordinates of k are in the reciprocal axes of the conventional cell.", "The remaining notes are on the crystal's structure and ground state.", "In a crystal of molecules, the gap in r²SCAN+rVV10 was typically 35 to 45% narrower than by G₀W₀ in our tests."], "values": {"electron_mass_mₑ": 9.3, "electron_masses_by_direction_mₑ": {"at 15° from [110]": 5.0, "at 8° from c": 9.2, "at 9° from [1−10]": "over 50"}, "electron_density_of_states_mass_mₑ": 8.4, "effective_density_of_conduction_states_at_300_K_per_cm3": 6.1e+20, "conduction_bottom_at": "zone-boundary point k = (0, 0, 0.5)", "distance_to_the_next_conduction_band_eV": 0.02, "hole_mass_mₑ": "over 50", "hole_masses_by_direction_mₑ": {"at 13° from [11−1]": 38, "at 17° from [1−10]": "over 50", "at 26° from [101]": "over 50"}, "hole_density_of_states_mass_mₑ": 15, "effective_density_of_valence_states_at_300_K_per_cm3": 1.5e+21, "valence_top_at": "near k = (0.27, 0.42, −0.5)", "distance_to_the_next_valence_band_eV": 0.05}, "structure": {"cell": {"a": 8.901, "b": 8.996, "c": 11.567, "alpha": 92.87, "beta": 110.2, "gamma": 117.27}, "sites": [["C", "2i", 0.0055, 0.0153, 0.2786], ["C", "2i", 0.0529, 0.2115, 0.612], ["C", "2i", 0.0643, 0.9138, 0.3451], ["C", "2i", 0.0995, 0.3849, 0.0871], ["C", "2i", 0.1093, 0.3588, 0.9716], ["C", "2i", 0.1697, 0.009, 0.746], ["C", "2i", 0.2269, 0.2346, 0.6355], ["C", "2i", 0.2345, 0.5394, 0.1793], ["C", "2i", 0.2421, 0.5806, 0.3055], ["C", "2i", 0.2536, 0.4857, 0.9483], ["C", "2i", 0.2875, 0.1339, 0.703], ["C", "2i", 0.3255, 0.1101, 0.1064], ["C", "2i", 0.3515, 0.9703, 0.1241], ["C", "2i", 0.378, 0.6666, 0.1558], ["C", "2i", 0.3885, 0.6394, 0.0402], ["C", "2i", 0.3909, 0.8575, 0.6752], ["C", "2i", 0.4143, 0.7172, 0.6937], ["C", "2i", 0.4428, 0.267, 0.1973], ["C", "2i", 0.4848, 0.1699, 0.7385], ["C", "2i", 0.4921, 0.9843, 0.234], ["H", "2i", -0.0091, 0.2891, 0.1095], ["H", "2i", 0.0097, 0.2926, 0.5607], ["H", "2i", 0.0059, 0.2399, 0.8987], ["H", "2i", 0.0971, 0.1152, 0.2468], ["H", "2i", 0.2007, 0.9325, 0.3637], ["H", "2i", 0.2131, 0.9278, 0.797], ["H", "2i", 0.2144, 0.0966, 0.0206], ["H", "2i", 0.2601, 0.4639, 0.8575], ["H", "2i", 0.2619, 0.8495, 0.052], ["H", "2i", 0.3155, 0.3304, 0.5995], ["H", "2i", 0.2804, 0.8442, 0.589], ["H", "2i", 0.3205, 0.5961, 0.6214], ["H", "2i", 0.4243, 0.3766, 0.1828], ["H", "2i", 0.5001, 0.7372, 0.0216], ["S", "2i", 0.0874, 0.4624, 0.3583], ["S", "2i", 0.4412, 0.7764, 0.3942]], "relaxed_in": "r²SCAN+rVV10", "starting_structure": "a measured one from the Crystallography Open Database"}, "ground_state": {"method": "r²SCAN+rVV10", "program": "dft", "energy_above_hull_meV_per_atom": 172, "magnetic_order": "none"}, "notes_on_the_results": {"notes": ["Electrons, whose edge lies at the zone-boundary point k = (0, 0, 0.5): 4.97 mₑ at 15° from [110], 9.18 at 8° from c and 76 at 9° from [1−10], with a harmonic mean of 9.28. Their density-of-states mass, with all bands and valleys, is 8.41 mₑ. At the edge's own wavevector, the next band lies 0.15 eV higher. Among the states within 0.1 eV of the edge, that vertical distance falls to about 0.02 eV.", "Holes, whose edge lies at a point near k = (0.27, 0.42, −0.5): 37.8 mₑ at 13° from [11−1], 54 at 17° from [1−10] and 300 at 26° from [101], with a harmonic mean of 62. Their density-of-states mass, with all bands and valleys, is 15.1 mₑ. At the edge's own wavevector, the next band lies 0.12 eV lower. Among the states within 0.1 eV of the edge, that vertical distance falls to about 0.05 eV."], "on_the_method": {"known_error": "We have no test on crystals of molecules or on bands as narrow as its electrons' and holes', whose masses depend strongly on the functional, and whose real carriers often hop as small polarons."}}, "run_times": {"this_property": ["r²SCAN+rVV10 single point with band energies, 6 runs (72 atoms, 18 k-points): from 12 s (bands at 2 k-points) to 2.9 min (bands at 320 k-points) on 16 vCPUs (Intel Xeon), summing to 7.0 min.", "BoltzTraP2, band interpolation and Boltzmann transport (72 atoms, 6 bands, 297 irreducible k-points): 5 s on 4 vCPUs (AMD EPYC).", "Together these used 1.9 vCPU-hours."]}}